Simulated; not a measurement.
{"formula": "EuAu2Si2", "space_group": "I4/mmm", "property": "surface energy and work function", "of": {"face": "(1 0 1)", "termination": "half a plane of Eu, with Au at 1.00 Å beneath it as cut"}, "method": {"name": "r²SCAN on a slab", "program": "dft", "known_error": "In our r²SCAN tests on four faces of Fe and Ni, work functions were 0.25 to 1.0 eV too low, and Fe's mean surface energy matched measurement; other magnets' are untested."}, "notes": ["The slab was started in the crystal's magnetic order, and no other was tried at the face.", "The surface stress is rough: in our test on one face of a metal, it went from 0.8 to 1.9 N/m with the mesh and the thickness.", "The moments are sizes, for each element's outermost atoms, however deep those lie. Each is within a sphere whose radius is about 0.4 of its atom's shortest bond, so a change in that bond at the face changes the value by that alone.", "The cut leaves half of one plane on each side, and a face that ends in a whole plane can have very different values.", "The cut breaks 16.7 Eu–Au (3.34 Å), 16.7 Eu–Si (3.29 Å), 8.3 Au–Au (3.08 Å) and 8.3 Au–Si (2.57 Å) bonds per nm², for the two new faces together.", "The slab is bare and stoichiometric. A learned potential (PET-OMat) chose its cut and starting positions, from which r²SCAN relaxed it. A reconstruction may have been missed, and no other thickness was tried.", "The values leave out spin–orbit coupling.", "The remaining notes are on the crystal's structure and ground state.", "r²SCAN puts Eu's filled 4f levels too high, which narrows the gap of a compound of divalent Eu or closes it, and its volume can be 5% too small.", "r²SCAN can choose the wrong magnetic order in a metal."], "caution": "Some of these results are doubtful; see the notes after them.", "values": {"surface_energy_J_per_m2": 1.03, "work_function_eV": 3.14, "tensile_surface_stress_averaged_over_directions_N_per_m": 1.2, "outer_atoms_move_out_from_slab_middle_A": {"Eu": -0.14}, "moment_within_spheres_of_topmost_atoms_μB": {"Eu": 6.85}, "their_moment_within_spheres_in_the_crystal_μB": {"Eu": 6.76}}, "structure": {"cell": {"a": 4.353, "c": 10.139}, "sites": [["Eu", "2a", 0, 0, 0], ["Au", "4d", 0, 0.5, 0.25], ["Si", "4e", 0, 0, 0.385]], "relaxed_in": "r²SCAN", "starting_structure": "a measured one from the Crystallography Open Database", "slab": {"atoms": 40, "thickness_A": 16.0, "surface_cell": {"a": 4.35, "b": 11.03, "gamma": 90.0}}}, "ground_state": {"method": "r²SCAN", "program": "dft", "energy_above_hull_meV_per_atom": 0, "magnetic_order": "antiferromagnetic"}, "notes_on_the_results": {"notes": ["Relaxing moves Au atoms by up to 1.1 Å, so the values are of a face that has rearranged, and may no longer end as it was cut.", "Another cut of this face gives 1.09 J/m², as the mean of its two sides.", "The remaining notes are on the crystal's structure and ground state.", "Spin–orbit coupling takes the ground state's density of states at the Fermi level from 0.47 to 0.58 per eV per atom."]}, "run_times": {"this_property": ["The learned potential PET-OMat, first guess at the structure, which DFT may not use (10 atoms): 7 s on 4 vCPUs (AMD EPYC).", "The learned potential PET-OMat, screening and relaxations of candidate slabs, 3 runs (at most 96 atoms): from 39 s (1 face) to 3.0 min (12 faces) on 16 vCPUs (AMD EPYC), summing to 4.5 min.", "r²SCAN relaxation in a fixed cell, 6 runs (spin-polarised, cell with vacuum): from 55 s (30 atoms, 45 k-points, 4 steps) to 3.0 min (30 atoms, 45 k-points, 5 steps) on 16 vCPUs (AMD EPYC), summing to 12 min.", "r²SCAN single point, 10 runs (spin-polarised): from 38 s (10 atoms, 1,183 k-points) to 2.6 min (30 atoms, 91 k-points, cell with vacuum) on 16 vCPUs (AMD EPYC), summing to 18 min.", "Together these used 9.3 vCPU-hours.", "These runs were for 6 cuts of its faces together."]}}